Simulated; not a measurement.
{"formula": "Ga2GeO5", "space_group": "Cmcm", "property": "Seebeck coefficient against doping and temperature", "of": {"carriers": "holes"}, "method": {"name": "Boltzmann equation at a constant relaxation time, on r²SCAN's bands with spin–orbit coupling", "program": "The DFT code and BoltzTraP2 26.3.1", "known_error": "In our only tests with gaps over 1 eV in r²SCAN, on three oxides and TiCoSb, whose gaps reach 2.2 eV, it fell short of all 14 measured coefficients, typically by a third. Our checks add no k-points between the lines that a note describes, so a value can occasionally be off by several times what they show, above all where many bands cross near an edge, as in a supercell."}, "notes": ["Each mass is that of one parabolic band with as many holes and the same conductivity or Seebeck coefficient.", "The values without an axis are for grains of all orientations side by side.", "While one sign of carrier conducts, the coefficient depends on how the relaxation time changes with energy, and not on its length. The second set of values has scattering in proportion to the density of states, which in doped crystals missed measurements by more, nearly always falling short, and sometimes had the wrong sign.", "Doping only moves the Fermi level in the static crystal's bands, which is crude at 10²¹ per cm³. Phonon drag and polarons are left out, and whether the crystal can be so doped or so heated isn't calculated.", "The remaining notes are on the crystal's structure and ground state.", "The gap in r²SCAN is typically 20 to 30% too narrow, by our tests."], "caution": "Some of these results are doubtful; see the notes after them.", "structure": {"cell": {"a": 3.65, "b": 9.767, "c": 9.594}, "sites": [["Ga", "8f", 0, 0.133, 0.0678], ["Ge", "4c", 0, 0.8149, 0.25], ["O", "4c", 0, 0.2566, 0.25], ["O", "8f", 0, 0.0549, 0.6157], ["O", "8f", 0, 0.3112, 0.589]], "relaxed_in": "r²SCAN", "starting_structure": "a calculated one from the Alexandria database"}, "values": {"net_doping_per_cm3": [1e+18, 1e+19, 1e+20, 1e+21], "seebeck_coefficient_microvolt_per_K": {"300 K": [661, 463, 267, 105], "600 K": [759, 561, 364, 181], "900 K": [816, 618, 420, 229]}, "seebeck_coefficient_with_scattering_by_density_of_states_microvolt_per_K": {"300 K": [616, 417, 221, 47], "600 K": [695, 496, 299, 113], "900 K": [749, 551, 353, 162]}, "seebeck_coefficient_by_axis_microvolt_per_K": {"a": {"300 K": [665, 467, 272, 109], "600 K": [758, 560, 363, 176], "900 K": [806, 607, 409, 215]}, "b": {"300 K": [685, 487, 292, 133], "600 K": [808, 610, 413, 231], "900 K": [870, 671, 474, 281]}, "c": {"300 K": [646, 448, 252, 83], "600 K": [734, 536, 339, 155], "900 K": [794, 596, 399, 209]}}, "conductivity_over_relaxation_time_1e18_per_ohm_m_s": {"300 K": [0.018, 0.18, 1.7, 14], "600 K": [0.013, 0.13, 1.3, 12], "900 K": [0.01, 0.1, 1.0, 9.3]}, "conductivity_over_relaxation_time_by_axis_1e18_per_ohm_m_s": {"a": {"300 K": [0.028, 0.28, 2.8, 24], "600 K": [0.022, 0.22, 2.1, 19], "900 K": [0.016, 0.16, 1.6, 14]}, "b": {"300 K": [0.0066, 0.066, 0.66, 6.5], "600 K": [0.0066, 0.066, 0.66, 6.6], "900 K": [0.0064, 0.064, 0.64, 6.4]}, "c": {"300 K": [0.018, 0.18, 1.8, 13], "600 K": [0.012, 0.12, 1.1, 9.3], "900 K": [0.0079, 0.079, 0.78, 6.9]}}, "fermi_level_below_the_valence_band_top_eV": {"300 K": [-0.14, -0.08, -0.02, 0.08], "600 K": [-0.34, -0.22, -0.1, 0.04], "900 K": [-0.57, -0.39, -0.21, -0.02]}, "conductivity_mass_in_electron_masses": {"300 K": [1.6, 1.6, 1.6, 2.0], "600 K": [2.1, 2.1, 2.1, 2.4], "900 K": [2.8, 2.8, 2.8, 3.0]}, "seebeck_mass_in_electron_masses": {"300 K": [3.7, 3.7, 3.6, 3.8], "600 K": [3.9, 3.9, 3.9, 4.1], "900 K": [4.1, 4.1, 4.1, 4.1]}, "highest_power_factor_over_relaxation_time_1e10_W_per_m_K2_s": {"300 K": 17, "600 K": 38, "900 K": 48}, "doping_at_that_power_factor_per_cm3": {"300 K": 4e+20, "600 K": 1e+21, "900 K": 1e+21}, "seebeck_coefficient_at_that_power_factor_microvolt_per_K": {"300 K": 152, "600 K": 181, "900 K": 229}, "gap_of_these_bands_eV": 3.45}, "ground_state": {"method": "r²SCAN", "program": "dft", "energy_above_hull_meV_per_atom": 56, "magnetic_order": "none"}, "notes_on_the_results": {"notes": ["The bands have a gap of 3.45 eV, against a gap of 3.45 eV without spin–orbit coupling.", "Within 0.3 eV of their top, the valence bands have maxima at a point near k = (0.45, 0.77, 0) (2 valleys), at a point near k = (0.3, 0, 0) (2 valleys, 0.15 eV lower), at a point near k = (0, 0.15, 0) (2 valleys, 0.17 eV lower), at the zone-boundary point k = (0, 0, 0.5) (one valley, 0.21 eV lower) and further off at other points. Here k is in the reciprocal axes of the conventional cell. Valleys with a barrier of under 15 meV between them count as one. Where two bands cross, the interpolation can make the crossing look like a valley.", "The sums count the calculated bands' states within 1.2 eV of the band edges, with BoltzTraP2's limit on the Fermi function's argument (fd._FD_XMAX) set to 60. For the second set, our script finds the mean squared velocity at each energy in bins of 0.005 meV, on up to eight randomly shifted k-meshes.", "BoltzTraP2 interpolated the bands from 553 k-points that symmetry leaves distinct, and misses further points near the edges by about 1 meV. The crystal's lattice planes lie up to 9.6 Å apart, so each k-point near a band edge was put on a line of 12 across the zone, at right angles to those planes. As a check, the sums were repeated with lines of half as many, and with a Fourier series that is smoother from one line to the next, each time with other random shifts. That changes the given tables of Seebeck coefficients and conductivities by 2% or less, with a coefficient's size taken as at least 86 μV/K and at most 500.", "The highest power factor is sought among the dopings of 10¹⁷ to 10²¹ per cm³ that give the coefficient the carriers' own sign, and leave the Fermi level within 0.5 eV of the gap. At 600 and 900 K it is still rising at one of those limits."]}, "run_times": {"this_property": ["r²SCAN+SOC single point with band energies, 3 runs (16 atoms, 81 k-points): from 24 s (bands at 56 k-points) to 36 s (bands at 139 k-points) on 16 vCPUs (Intel Xeon), summing to 84 s.", "r²SCAN+SOC single point with band energies, 2 runs (16 atoms, 81 k-points): 1.7 min (bands at 173 k-points) and 4.0 min (bands at 174 k-points) on 16 vCPUs (Intel Xeon).", "BoltzTraP2, band interpolation and Boltzmann transport, 3 runs (16 atoms, 12 bands): from 14 s (553 irreducible k-points) to 16 s (359 irreducible k-points) on 4 vCPUs (AMD EPYC), summing to 45 s.", "BoltzTraP2, band interpolation and search for valleys (16 atoms, 12 bands, 212 irreducible k-points): 3 s on 4 vCPUs (AMD EPYC).", "Together these used 2.0 vCPU-hours."]}}